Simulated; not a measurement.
{"formula": "Mg4Hf", "space_group": "I4/mmm", "property": "relaxed structure and formation energy", "method": {"name": "r²SCAN", "program": "dft", "known_error": "On alloys and other crystals with few anions or none in our tests, it missed measured formation enthalpies by 0.05 eV per atom and volumes by 1.5% on average. Its competing phases and elements may have used any of our builds. Put on one zero, their energies agreed within 0.13 meV per atom in nine of ten, but about one magnetic run in fifty ended in another state."}, "notes": ["A learned potential took the relaxation's first steps, and DFT finished it. No distortion of lower symmetry was looked for, except any that an order of spins or orbitals brings, so the crystal may be unstable against one.", "The values with spin–orbit coupling rest on a further run, with no atom moved. All the others leave it out.", "The hull is built from a list of measured and predicted phases of these elements, in the same method. Most of those were relaxed by a learned potential and then loosely by DFT, which in a few left the potential's cell as it was.", "In our tests the cohesive energies of 22 transition metals missed by 0.4 eV per atom on average, and a compound carries its elements' errors in proportion.", "The states at the Fermi level are averaged over about 0.1 eV.", "A label such as Mg1 counts that element's sites, in the structure's order.", "The formation energy is relative to hcp Mg and hcp Hf.", "Our list of phases has no other structure of this formula, so none was compared."], "values": {"formation_energy_eV_per_atom": 0.053, "energy_above_hull_meV_per_atom": 56, "cohesive_energy_eV_per_atom": 2.59, "band_gap_eV": 0.0, "states_at_fermi_level_per_eV_per_atom": 0.47, "unenhanced_sommerfeld_coefficient_mJ_per_K2_per_mol_of_atoms": 1.11, "density_g_per_cm3": 4.17, "volume_Å3_per_atom": 21.97, "magnetic_order": "none", "formation_energy_with_spin_orbit_eV_per_atom": 0.054, "band_gap_with_spin_orbit_eV": 0.0, "states_at_fermi_level_with_spin_orbit_per_eV_per_atom": 0.47, "dimensions_of_bonding": 3, "is_polar": false, "nearest_neighbours_Å": {"Mg–Hf": 3.13, "Mg–Mg": 3.13}, "neighbours": {"Mg1": "12 Mg (4 at 3.13, 4 at 3.15 and 4 at 3.16 Å) [cuboctahedron]", "Mg2": "4 Hf at 3.13 Å and 8 Mg (4 at 3.15 and 4 at 3.16 Å) [cuboctahedron]", "Hf": "8 Mg at 3.13 Å and 4 Hf at 3.16 Å [cuboctahedron]"}, "lowest_mixture_of_other_formulas": [{"formula": "Mg", "share_of_atoms": 0.6}, {"formula": "MgHf", "space_group": "P4/nmm", "share_of_atoms": 0.4, "formation_energy_eV_per_atom": -0.007, "structure_is_from": "Alexandria"}], "energy_above_that_mixture_meV_per_atom": 56}, "structure": {"cell": {"a": 3.159, "c": 22.021}, "sites": [["Mg", "4e", 0, 0, 0.2001], ["Mg", "4e", 0, 0, 0.4006], ["Hf", "2a", 0, 0, 0]], "relaxed_in": "r²SCAN", "before_relaxation": {"source": "a calculated one from the Alexandria database", "space_group": "I4/mmm", "cell": {"a": 3.172, "c": 22.06}, "sites": [["Mg", "4e", 0, 0, 0.1998], ["Mg", "4e", 0, 0, 0.4012], ["Hf", "2a", 0, 0, 0]]}}, "notes_on_the_results": {"notes": ["Weak moments appear on a coarse mesh of k-points, but not on the finest."]}, "run_times": {"relaxation_and_ground_state": ["The learned potential PET-MAD, first guess at the structure, which DFT may not use (5 atoms): 12 s on 4 vCPUs (AMD EPYC).", "r²SCAN single point, 10 runs: from 5 s (5 atoms, 288 k-points, light settings) to 24 s (5 atoms, 1,024 k-points, spin-polarised) on 4 vCPUs, summing to 2.0 min.", "r²SCAN single point (10 atoms, 196 k-points, spin-polarised, light settings): 6 s on 16 vCPUs (AMD EPYC).", "r²SCAN relaxation, 2 runs (5 atoms, 324 k-points, spin-polarised): 26 s (7 steps) and 35 s (9 steps) on 4 vCPUs (AMD EPYC).", "r²SCAN single point with band energies (5 atoms, 400 k-points, bands at 198 k-points): 6 s on 4 vCPUs (AMD EPYC).", "r²SCAN single point with density of states (5 atoms, 243 k-points, 1,944-point k-mesh for the density of states): 6 s on 4 vCPUs (AMD EPYC).", "r²SCAN+SOC single point with density of states (5 atoms, 243 k-points, 1,944-point k-mesh for the density of states): 10 s on 16 vCPUs (AMD EPYC).", "Together these used 18 vCPU-minutes."]}}